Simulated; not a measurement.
{"step": "SiCl2CH3* → CH3* + SiCl2*", "face": "NiSi(010)", "about": "Part of a network of reactions for the thermal atomic layer deposition of NiSi on itself. The slab was cut from the crystal at rev-vdW-DF2's lattice (a = 5.156, b = 3.364, c = 5.600 Å), and is 6.7 Å thick, with its lowest 40% of atoms held and Ni and Si outermost. In rev-vdW-DF2 its surface energy is 16% above that of the lowest face that was tried, (111), at chemical potentials midway between those of the film's equilibria with its two neighbouring solids. In rev-vdW-DF2's tests of this slab with Cl, CO and an adatom, a finer k-mesh than the energies' moved an energy of adsorption by up to 0.01 eV (0.9%), a wider cell (where the site was the same) by 0.05 eV (3.9%), and more held layers by 0.03 eV (2.3%), where the percentages are of those energies' mean size. Large adsorbates in the wide cell also shift the top atoms sideways, by up to 0.5 Å, which those tests don't cover. ", "method": "Plane-wave PAW DFT in our DFT code. rev-vdW-DF2 made the structures and vibrations, from starts that learned potentials proposed, and r²SCAN+rVV10, optB88-vdW and RPBE are single points on those structures. optB88-vdW is close kin to rev-vdW-DF2, so their agreement shows little, and RPBE has no dispersion, so it binds large fragments too weakly. A star marks what is adsorbed. Each fragment is alone in its cell on a clean face, where a film that grows is crowded and rough. Energies are electronic, with no zero-point energy unless they say so. The slab is Ni40Si40, with its lowest 32 atoms held, in a cell of 1.16 nm² by 25 Å, with a dipole correction. Its k-mesh is 2×2 shifted for structures and 3×3 shifted for energies, which are extrapolated from a Gaussian smearing of 0.2 eV. Each energy had a search for lower electronic states. rev-vdW-DF2's also tested for a magnet, and the other methods have spin only where it found one. Wavenumbers are with the slab held still, so by the reduced mass the stretch of a bond to one of its atoms is too low, by up to about half where that atom is much the lighter. Reactants and products are each at their lowest found, and apart, from runs that aren't among those timed here. Atoms count as bonded within 1.22 times the sum of their covalent radii plus 0.1 Å, and hollows of different stacking aren't told apart.", "search": "The learned potential PET-MAD began 18 scans and 40 guesses with the bonds half made, and refined the lowest, which it also tried at 24 other places. Another learned potential climbed from 32 copies of the lowest tops. DFT tried 4 of the lowest paths, and a lower one may exist. Moves between sites and conformers are taken to be faster than the step. One calculator jumped between all these structures, which is the likely cause of any warning on its trajectory's energy.", "known_errors": ["Against 15 barriers of small molecules on Ru, Rh, Ir and NiAl, derived from measurements (three are those of functionals that match molecular beams, one of them RPBE), the mean absolute error was 0.41 eV (46% of the mean size) in rev-vdW-DF2, 0.50 (55%) in r²SCAN+rVV10, 0.35 (39%) in optB88-vdW and 0.16 (18%) in RPBE. On average rev-vdW-DF2 put the 7 from the gas 0.56 eV (77%) too low, the 5 splittings on the surface 0.29 eV (31%) too low and the 3 recombinations 0.28 eV (22%) too high. In rev-vdW-DF2, 29 differences between them of over 0.2 eV (0.87 on average) were 58% off, and 86% had the right sign. So rev-vdW-DF2 missed our pass mark (0.2 eV and 25%, with differences under 50% off and 85% right in sign). RPBE met it. Trends between faces are barely tested. No measured case had a halogen, a precursor or a large ligand, or was on Mo or a silicide.", "A random 162 steps were searched again on PET-MAD alone, about three times as hard and from another seed. In rev-vdW-DF2 its top was over 0.1 eV lower (about 14% of a typical barrier) in 24, and that much higher in 11. Only 10 of the lower ones were converged saddles that lead to the products, and those were at most 0.5 eV lower.", "As a test of the program alone, VASP made r²SCAN+rVV10 single points on the same structures for 1099 steps of smaller fragments without spin. Its barriers differed from our DFT code's by a mean 0.004 eV (0.6% of their mean size), and by at most 0.03."], "outcome": "The top is a saddle that was converged on DFT's forces, with a negative curvature along its mode. DFT relaxations from its two sides gave the structures before and after it. Those could stop at 0.05 eV/Å, so either may be a shelf and no true minimum.", "top_above_the_reactants_eV": {"rev-vdW-DF2": 1.01, "r²SCAN+rVV10": 1.05, "optB88-vdW": 1.1, "RPBE": 1.06, "range": "0.09 eV, 9% of their mean size (0.09 eV without RPBE)"}, "reaction_energy_eV": {"rev-vdW-DF2": -0.51, "r²SCAN+rVV10": -0.68, "optB88-vdW": -0.44, "RPBE": -0.46, "range": "0.24 eV, 46% of their mean size (0.24 eV without RPBE)", "signs": "agree"}, "rates": {"about": "By transition-state theory, at kT/h over the highest in free energy of the top and the two sides, with no tunnelling, diffusion or count of equivalent paths. Where two fragments meet, a constant is per site, and is to be multiplied by both coverages. The adsorbate's atoms vibrate harmonically on a rigid slab, with imaginary modes and those under 50 cm⁻¹ raised to that, which understates the entropy of what is loosely bound.", "°C": [200, 300, 400], "forward": {"rev-vdW-DF2_zero_point_change_to_the_top_eV": -0.05, "rev-vdW-DF2_prefactor_over_the_top_at_300_°C_per_s": "2.4e+12", "log10_rate_constant_per_s": {"rev-vdW-DF2": [2.0, 3.9, 5.2], "r²SCAN+rVV10": [1.6, 3.5, 4.9], "optB88-vdW": [1.1, 3.1, 4.5], "RPBE": [1.5, 3.4, 4.8], "range": [0.9, 0.8, 0.7], "range_without_RPBE": [0.9, 0.8, 0.7]}}, "backward": {"rev-vdW-DF2_zero_point_change_to_the_top_eV": -0.03, "rev-vdW-DF2_prefactor_over_the_top_at_300_°C_per_s": "5.4e+12", "log10_rate_constant_per_s": {"rev-vdW-DF2": [-3.2, -0.4, 1.6], "r²SCAN+rVV10": [-5.4, -2.2, 0.0], "optB88-vdW": [-3.4, -0.5, 1.5], "RPBE": [-3.2, -0.4, 1.6], "range": [2.2, 1.8, 1.6], "range_without_RPBE": [2.2, 1.8, 1.6]}}}, "in_rev-vdW-DF2": {"apart": {"SiCl2CH3*": "Si to 1 Si; Cl to 1 Ni", "CH3*": "C to 1 Si", "SiCl2*": "Cl to 1 Ni; Si to 2 Si"}, "along_the_path": {"before": {"eV_against_the_top_on_the_structures_mesh": -0.72, "parting_C1–Si5_Å": 1.87, "bonded": "Si to 2 Ni; Cl to 1 Ni"}, "top": {"eV_against_the_top_on_the_structures_mesh": 0.0, "parting_C1–Si5_Å": 2.09, "bonded": "C to 1 Si; Si to 1 Ni and 1 Si"}, "after": {"eV_against_the_top_on_the_structures_mesh": -1.01, "parting_C1–Si5_Å": 3.77, "bonded": "C to 1 Si; Si to 2 Ni"}}, "at_the_top": {"bonds_to_the_slab_Å": {"C1–Si(s)": [2.24], "Si5–Ni(s)": [2.21], "Si5–Si(s)": [2.51]}, "own_bonds_Å": {"C1–H2": 1.11, "C1–H3": 1.1, "C1–H4": 1.1, "C1–Si5": 2.09, "Si5–Cl6": 2.1, "Si5–Cl7": 2.09}, "bader_charge_e": -0.25, "bader_charges_e": {"C1": -0.79, "H2": 0.09, "H3": 0.05, "H4": 0.05, "Si5": 1.82, "Cl6": -0.73, "Cl7": -0.73}, "work_function_eV": {"clean": 5.01, "with_it": 5.0}, "d_band_centre_of_the_bonded_atoms_when_clean_eV": -1.77, "largest_move_of_a_slab_atom_Å": 0.15, "wavenumbers_cm-1": "156i 23 59 81 101 116 186 205 254 288 402 479 504 594 721 1200 1345 1362 2883 2929 3002", "structure_Å": "C1 0.00 0.00 2.11; H2 0.11 0.16 3.20; H3 0.19 -1.08 2.00; H4 -1.05 0.25 1.87; Si5 1.43 1.53 2.04; Cl6 0.24 2.98 2.99; Cl7 2.75 0.82 3.50; Si(s) 0.80 0.18 0.02; Ni(s) 2.25 1.88 0.02"}}, "run_times": ["a search for a fragment's poses with the learned potential PET-MAD (87 atoms): 351 s on 16 vCPUs (AMD EPYC).", "a search for a step's saddles with the learned potential PET-MAD (87 atoms): 1,022 s on 16 vCPUs (Intel Xeon).", "rev-vdW-DF2 search for a saddle and its ends in our DFT code, with the learned potential PET-MAD choosing the steps, 2 runs (87 atoms): 1,100 to 1,106 s each on 16 vCPUs (AMD EPYC).", "rev-vdW-DF2 relaxation of a slab in our DFT code (80 atoms): 40 s on 16 vCPUs (Intel Xeon).", "rev-vdW-DF2 single point on a slab in our DFT code, with a search for lower electronic states, 3 runs (80 to 87 atoms): 38 to 555 s each on 16 vCPUs (Intel Xeon).", "r²SCAN+rVV10 single point on a slab in our DFT code, with a search for lower electronic states, 2 runs (80 to 87 atoms): 160 to 477 s each on 16 vCPUs (AMD EPYC, Intel Xeon).", "optB88-vdW single point on a slab in our DFT code, with a search for lower electronic states, 2 runs (80 to 87 atoms): 35 to 79 s each on 16 vCPUs (AMD EPYC).", "RPBE single point on a slab in our DFT code, with a search for lower electronic states, 2 runs (80 to 87 atoms): 28 to 66 s each on 16 vCPUs (AMD EPYC).", "searches for saddles and their ends with a learned potential, and not DFT (87 atoms): 19 s on one shared H100.", "rev-vdW-DF2 force constants of an adsorbate by finite differences in our DFT code, 2 runs (87 atoms): 342 to 550 s each on 16 vCPUs (AMD EPYC, Intel Xeon)."]}